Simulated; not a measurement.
{"formula": "GeTe", "space_group": "Fm-3m", "property": "a calculation that gave no result", "of": {"calculation": "band gap's change with temperature"}, "method": {"name": "the non-adiabatic theory of Allen, Heine and Cardona, with r²SCAN's electrons and harmonic phonons from displaced atoms in a supercell", "program": "VASP 6.6.1, and our DFT code for the ground state and the response to a field"}, "notes": ["The remaining notes are on the crystal's structure and ground state.", "A real form can lie above another if it is made at high pressure or temperature. DFT can also misrank two forms, as r²SCAN puts rutile above anatase, and hcp Co above bcc.", "With spin–orbit coupling a gap in r²SCAN+rVV10 is usually too narrow, so it needn't be nearer the real one than the gap without."], "caution": "The crystal's structure or ground state is in some doubt; see the notes after the results.", "structure": {"cell": {"a": 5.945}, "sites": [["Ge", "4a", 0, 0, 0], ["Te", "4b", 0.5, 0.5, 0.5]], "relaxed_in": "r²SCAN+rVV10", "starting_structure": "a calculated one from the Materials Project"}, "ground_state": {"method": "r²SCAN+rVV10", "program": "our DFT code", "energy_above_hull_meV_per_atom": 49, "magnetic_order": "none"}, "notes_on_the_results": {"notes": ["In VASP's runs for the vibrations its gap is only 0.12 eV, which is under the 0.2 eV from which we trust the theory.", "The remaining notes are on the crystal's structure and ground state.", "The crystal lies 49 meV per atom above another structure of this formula, one from Alexandria in space group R-3m, whose strongest bonds, judged by their lengths, form layers.", "In r²SCAN+rVV10, a gap as narrow as this crystal's is often half the real one, or less."]}, "run_times": {"this_calculation": ["Our DFT code, r²SCAN single point (2 atoms, 9×9×9 k-mesh): 7 s on 4 vCPUs (Intel Xeon).", "Our DFT code, r²SCAN DFPT permittivity and Born charges with their ground state (2 atoms, 9×9×9 k-mesh, 14×14×14 k-mesh for the density and further k-points of its own for the field's response): 98 s on 4 vCPUs (Intel Xeon).", "The learned potential PET-OMAD, relaxation, and quasi-harmonic phonons in supercells (2-atom unit cell): 24 s on 4 vCPUs (Intel Xeon).", "The learned potential PET-MAD, relaxation, and quasi-harmonic phonons in supercells (2-atom unit cell): 26 s on 4 vCPUs (Intel Xeon)."]}}